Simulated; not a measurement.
{"formula": "Mg2GeSe4", "space_group": "I-42m", "property": "one free layer's structure and bands, and the energy to peel it off the crystal", "method": {"name": "r²SCAN+rVV10, with HSE06 for the gap that is marked so", "program": "dft", "known_error": "In our tests its exfoliation energies lay within the wide scatter of measurements for three crystals and 35% under the one measurement for a fourth, the gaps of 11 monolayers were on average a fifth narrower than tunnelling spectra give on a substrate (which itself narrows them), and the ionisation energies of three dichalcogenides were within 0.15 eV of the usual values on a substrate, so that with the narrow gaps their affinities came out 0.4 to 0.6 eV too large, while wide-gap BN's ionisation energy was 1.5 eV too small. Those tests were all without HSE06."}, "notes": ["Energies are for each Å² that the layer has in the crystal.", "The layer's values leave out spin–orbit coupling.", "The shortest contact between the crystal's layers is Se–Se.", "The layer was relaxed with about 14 Å of vacuum between its images, keeping its symmetry, and wasn't tested for distortions or unstable vibrations. Its cell is converged to about 0.3% by its stress, with any steps made between relaxations in fixed cells.", "The space group and the ground state are the bulk crystal's, as are the sizes of the errors in the later notes, though their warnings about the method hold for the layer too.", "The remaining notes are on the crystal's structure and ground state.", "The gap in r²SCAN+rVV10 is typically 20 to 30% too narrow, by our tests."], "caution": "Some of these results are doubtful; see the notes after them.", "structure": {"free_layer": {"layer_group_in_its_standard_setting": "p-42m", "cell": {"a": 6.279, "b": 6.279, "gamma": 90.0}, "columns": ["element", "x", "y", "height_Å"], "atoms": [["Mg", 0.0, 0.5, 0.0], ["Mg", 0.5, 0.0, 0.0], ["Ge", 0.5, 0.5, 0.0], ["Se", 0.2788, 0.7212, -1.313], ["Se", 0.7212, 0.2788, -1.313], ["Se", 0.2788, 0.2788, 1.313], ["Se", 0.7212, 0.7212, 1.313]], "relaxed_in": "r²SCAN+rVV10"}, "bulk_crystal": {"cell": {"a": 6.433, "c": 8.882}, "sites": [["Mg", "4c", 0, 0.5, 0], ["Ge", "2a", 0, 0, 0], ["Se", "8i", 0.2207, 0.2207, 0.1411]], "relaxed_in": "r²SCAN+rVV10", "starting_structure": "a calculated one from the Alexandria database"}}, "values": {"exfoliation_energy_meV_per_Å2": 18.5, "exfoliation_energy_meV_per_atom": 109, "layer_band_gap_eV": 2.82, "layer_gap_is_direct": false, "layer_least_direct_gap_eV": 3.12, "layer_valence_top_at": "X", "layer_conduction_bottom_at": "M", "layer_band_gap_hse06_eV": 3.48, "layer_ionisation_energy_eV": 6.45, "layer_electron_affinity_eV": 3.62, "layer_magnetic_order": "none", "layer_thickness_between_outermost_nuclei_Å": 2.63, "layer_strain_when_freed_percent": -2.4, "layer_spacing_in_the_crystal_Å": 4.44, "shortest_contact_between_layers_Å": 3.77}, "ground_state": {"method": "r²SCAN+rVV10", "program": "dft", "energy_above_hull_meV_per_atom": 88, "magnetic_order": "none"}, "notes_on_the_results": {"notes": ["Where the edges lie is less sure than the gap, since other valleys may come close.", "In HSE06, by the DFT code, at the same positions and without spin–orbit coupling, the layer's gap is 3.48 eV, indirect by 0.32 eV. The crystal's gap in HSE06 is 2.62 eV.", "The remaining notes are on the crystal's structure and ground state.", "The crystal lies 88 meV per atom above another structure of this formula, one from the Materials Project in space group Pnma."]}, "run_times": {"this_property": ["r²SCAN+rVV10 single point, 8 runs (7 atoms): from 10 s to 20 s (both of those: 96 k-points) on 4 vCPUs (Intel Xeon), summing to 1.7 min.", "r²SCAN+rVV10 relaxation in a fixed cell, 4 runs (7 atoms, 16 k-points, cell with vacuum, 4 steps): 18 to 23 s each on 4 vCPUs (Intel Xeon), summing to 81 s.", "r²SCAN+rVV10 single point with band energies, 3 runs (7 atoms, 16 k-points, cell with vacuum): from 22 s (bands at 10 k-points) to 30 s (bands at 28 k-points) on 4 vCPUs (Intel Xeon), summing to 80 s.", "HSE06 single point with band energies (7 atoms, 16 k-points, bands at 2 k-points, cell with vacuum): 17 s on 32 vCPUs (Intel Xeon).", "HSE06 single point with band energies (7 atoms, 75 k-points, bands at 3 k-points): 29 s on 16 vCPUs (Intel Xeon).", "Together these used 34 vCPU-minutes."]}}